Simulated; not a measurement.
{"formula": "Sr5Pd6P6", "space_group": "Pmma", "property": "electric field gradients and quadrupole couplings", "method": {"name": "r²SCAN", "program": "dft", "known_error": "In our tests on 74 crystals, 83 quadrupole couplings of various elements lay typically 10% from the measured ones, and within 25% four times in five, though small ones can be far off."}, "notes": ["The gradients are for atoms at rest. Vzz is the tensor's principal value of largest size. A coupling is the size of eQVzz/h, for the isotope's tabulated quadrupole moment Q (Stone, IAEA, INDC(NDS)-0833, 2021). A site's number counts its element's sites in the structure's order."], "caution": "Some of these results are doubtful; see the notes after them.", "values": {"sites": {"Sr1": {"Vzz_1e21_V_per_m2": -3.3, "asymmetry": 0.99, "isotope": "87Sr", "quadrupole_coupling_size_MHz": 24.3, "highest_NQR_line_MHz": 3.72}, "Sr2": {"Vzz_1e21_V_per_m2": 2.1, "asymmetry": 0.94, "Vzz_axis": "along b", "isotope": "87Sr", "quadrupole_coupling_size_MHz": 15.5, "highest_NQR_line_MHz": 2.39}, "Sr3": {"Vzz_1e21_V_per_m2": -2.83, "asymmetry": 0.86, "Vzz_axis": "along a", "isotope": "87Sr", "quadrupole_coupling_size_MHz": 20.9, "highest_NQR_line_MHz": 3.26}, "Pd1": {"Vzz_1e21_V_per_m2": null}, "Pd2": {"Vzz_1e21_V_per_m2": null}, "Pd3": {"Vzz_1e21_V_per_m2": null}, "Pd4": {"Vzz_1e21_V_per_m2": null}, "Pd5": {"Vzz_1e21_V_per_m2": null}, "Pd6": {"Vzz_1e21_V_per_m2": null}, "P1": {"Vzz_1e21_V_per_m2": -4.3, "asymmetry": 0.22}, "P2": {"Vzz_1e21_V_per_m2": 6.81, "asymmetry": 0.22}, "P3": {"Vzz_1e21_V_per_m2": 6.79, "asymmetry": 0.37}, "P4": {"Vzz_1e21_V_per_m2": -4.67, "asymmetry": 0.22}, "P5": {"Vzz_1e21_V_per_m2": 3.42, "asymmetry": 0.26}, "P6": {"Vzz_1e21_V_per_m2": 2.33, "asymmetry": 0.54}}}, "structure": {"cell": {"a": 8.679, "b": 4.165, "c": 19.358}, "sites": [["Sr", "2a", 0, 0, 0], ["Sr", "4i", 0.0004, 0, 0.3712], ["Sr", "4j", 0.0071, 0.5, 0.1836], ["Pd", "2d", 0, 0.5, 0.5], ["Pd", "2e", 0.25, 0, 0.1221], ["Pd", "2e", 0.25, 0, 0.5009], ["Pd", "2f", 0.25, 0.5, 0.3087], ["Pd", "2f", 0.25, 0.5, 0.6965], ["Pd", "2f", 0.25, 0.5, 0.9325], ["P", "2e", 0.25, 0, 0.2475], ["P", "2e", 0.25, 0, 0.756], ["P", "2e", 0.25, 0, 0.8723], ["P", "2f", 0.25, 0.5, 0.0587], ["P", "2f", 0.25, 0.5, 0.4315], ["P", "2f", 0.25, 0.5, 0.5716]], "relaxed_in": "r²SCAN", "starting_structure": "a guess, made by putting other elements into another crystal's structure, and relaxing or resizing it with learned potentials"}, "ground_state": {"method": "r²SCAN", "program": "dft", "energy_above_hull_meV_per_atom": 0, "magnetic_order": "none"}, "notes_on_the_results": {"notes": ["In 10²¹ V/m², Vzz comes out as +6.85 (asymmetry 0.08) at Pd1, +10.7 (asymmetry 0.14) at Pd2, +5.11 (asymmetry 0.14) at Pd3, +12.8 (asymmetry 0.42) at Pd4, +15.3 (asymmetry 0.15) at Pd5 and +12.4 (asymmetry 0.50) at Pd6. That isn't given as a value, since it's what is left of large parts that cancel, on which our codes have disagreed.", "At P1, P2, P3, P4, P5 and P6, a coarser mesh of k-points may change the gradient by up to a quarter, or by 0.04 × 10²¹ V/m² where it is small.", "Where the asymmetry is near 1, Vzz's sign and axis say little."]}, "run_times": {"this_property": ["r²SCAN single point with electric field gradients, 2 runs (34 atoms): 36 s (80 k-points) and 88 s (144 k-points) on 16 vCPUs (Intel Xeon)."]}}